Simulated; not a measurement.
{"title": "Ir dissolved in hexagonal NbN", "series": ["Guests in hexagonal NbN, between the sites", "Guests in hexagonal NbN, on the N site", "Guests in hexagonal NbN, on the Nb site", "Ir in conducting nitrides, between the sites", "Ir in conducting nitrides, on a metal's site", "Ir in conducting nitrides, on a non-metal's site"], "method": "Plane-wave PAW DFT in our DFT code, in a neutral periodic cell of the ideal crystal, of fixed size, at 0 K, with no zero-point energy or spin–orbit coupling. The learned potential PET-OMat-S 1.0 proposed starting structures, and gives none of the values. r²SCAN relaxed them with quicker settings: a 2×2×2 k-mesh, a smearing of 0.2 eV, coarser grids, larger cores for a host's late metals, and plane waves that fade out around 390 eV. r²SCAN's energies are single points at those structures, on a 6×6×6 mesh (interpolated from a coarser one) with that cutoff at 570 eV and a search for lower electronic and magnetic states, and are extrapolated from a smearing of 0.1 eV to none. PBEsol, RPBE and optB86b-vdW gave single points on the coarse mesh, with spin only where r²SCAN has moments and with those structures stretched to each one's own lattice, and take r²SCAN's correction for the mesh.", "definitions": "A solution energy is that of putting one guest atom in the crystal, and is positive where that costs energy. The guest comes from face-centred cubic Ir. A removed host atom goes to a reservoir at either of two limits. Each is where the host meets that pure element (body-centred cubic Nb; N₂ gas) or, if that comes first, where the other element's vacancies cost nothing. Each method has its own limits, which are named as in r²SCAN. These are outer bounds, which ignore antisites, the host's other compounds and any that the guest would form. A relaxation volume is by how much the defect would swell the crystal at a fixed shape (which the bulk modulus also assumes), from the cell's pressure. The strain energy is roughly what that swelling would take off the solution energy, and hasn't been taken off. A route's highest saddle includes the making of any vacancy, and so is its activation energy in equilibrium, along its easiest direction. Routes and sites that aren't listed aren't compared, and may be lower.", "known_errors": "These solution energies haven't been checked against measurements. Interstitials' barriers in compounds haven't been checked against measurements. In compounds, activation energies were on average 51% off the measured ones, and 9 of 10 were too high. That misses our mark for the values. In tests, a final mesh 1.6 times as dense moved 9 solution energies by 0.03 eV on average (0.9% of their size, and 0.06 eV at most). Cells of twice the size moved 15 solution energies by 0.05 eV on average (1.4% of their size, and 0.19 eV at most). VASP in our DFT code's place moved 9 solution energies by 0.01 eV on average (0.3% of their size, and 0.03 eV at most).", "host": {"name": "hexagonal NbN", "structure": "WC type", "space_group": "P-6m2 (187)", "r²SCAN lattice constants, Å": [2.953, 2.953, 2.876], "r²SCAN bulk modulus, GPa": 332, "supercell": "128 sites, at least 11.5 Å from their images", "formation energy, eV per atom": {"r²SCAN": -1.33, "PBEsol": -1.33, "RPBE": -0.95, "optB86b-vdW": -1.34}, "r²SCAN mean Bader charges, e": {"Nb": 1.59, "N": -1.59}, "r²SCAN chemical potentials, in eV from the pure elements'": {"Nb-rich": {"Nb": 0.0, "N": -2.66}, "N-rich": {"Nb": -2.66, "N": 0.0}}}, "sites": {"on the Nb site": {"solution energy, eV": {"against pure Nb": {"r²SCAN": 4.72, "PBEsol": 4.59, "RPBE": 4.36, "optB86b-vdW": 4.59}, "Nb-rich": {"r²SCAN": 4.72, "PBEsol": 4.59, "RPBE": 4.36, "optB86b-vdW": 4.59}, "N-rich": {"r²SCAN": 2.06, "PBEsol": 1.93, "RPBE": 2.45, "optB86b-vdW": 1.92}}, "agreement": "r²SCAN, PBEsol, RPBE and optB86b-vdW put its value against pure Nb from 4.36 to 4.72 eV, a spread of 8% of r²SCAN's value.", "in r²SCAN": {"guest's nearest atoms' distances, Å": {"N": [2.16, 2.16, 2.16, 2.16, 2.7, 2.7], "Nb": [2.68, 2.68]}, "guest's Bader charge, e": 0.28, "guest's Bader volume, Å³": 15.3, "guest's moment, μB": 0.0, "relaxation volume, Å³": 0.4, "those distances in the perfect crystal, Å": {"N": [2.23, 2.23, 2.23, 2.23, 2.23, 2.23], "Nb": [2.88, 2.88]}, "guest's distance from the site, Å": 0.38, "largest move of a host atom, Å": 0.17, "strain energy of the fixed cell, eV": 0.0, "atoms around the guest (x y z from it, Å)": "N 0.31 1.57 1.45; N 0.31 1.57 -1.45; N -1.20 -1.06 1.45; N -1.20 -1.06 -1.45; Nb -2.67 -0.19 0.00; Nb -1.17 2.41 0.00; N 1.92 -1.11 1.53; N 1.92 -1.11 -1.54; Nb 0.36 -0.20 2.83; Nb 0.36 -0.21 -2.83; Nb -1.16 -2.72 0.00; Nb 1.78 2.36 0.00; Nb 1.81 -2.70 0.00; Nb 3.24 -0.21 0.00; N -2.64 1.53 1.44; N -2.64 1.53 -1.45"}}, "on the N site": {"solution energy, eV": {"against pure N": {"r²SCAN": 9.58, "PBEsol": 9.72, "RPBE": 8.52, "optB86b-vdW": 9.49}, "Nb-rich": {"r²SCAN": 6.92, "PBEsol": 7.06, "RPBE": 6.61, "optB86b-vdW": 6.82}, "N-rich": {"r²SCAN": 9.58, "PBEsol": 9.72, "RPBE": 8.52, "optB86b-vdW": 9.49}}, "agreement": "r²SCAN, PBEsol, RPBE and optB86b-vdW put its value against pure N from 8.52 to 9.72 eV, a spread of 13% of r²SCAN's value.", "in r²SCAN": {"guest's nearest atoms' distances, Å": {"Nb": [2.4, 2.4, 2.4, 2.41, 2.41, 2.41], "N": [2.95, 2.96, 3.02, 3.02, 3.02, 3.02, 3.02, 3.02]}, "guest's Bader charge, e": -1.16, "guest's Bader volume, Å³": 16.8, "guest's moment, μB": 0.0, "relaxation volume, Å³": 17.1, "those distances in the perfect crystal, Å": {"Nb": [2.23, 2.23, 2.23, 2.23, 2.23, 2.23], "N": [2.88, 2.88]}, "guest's distance from the site, Å": 0.01, "largest move of a host atom, Å": 0.18, "strain energy of the fixed cell, eV": 0.22, "atoms around the guest (x y z from it, Å)": "Nb 0.00 -1.86 1.52; Nb 1.61 0.93 1.52; Nb -1.61 0.93 1.52; Nb 0.00 -1.86 -1.53; Nb 1.61 0.93 -1.53; Nb -1.61 0.93 -1.53; N 0.00 0.00 2.95; N 0.00 0.00 -2.96; N 1.48 -2.63 -0.01; N 3.02 0.04 -0.01; N -1.48 -2.63 -0.01; N 1.54 2.60 -0.01; N -3.02 0.03 -0.01; N -1.54 2.60 -0.01"}}, "added, as an interstitial": {"solution energy, eV": {"r²SCAN": 11.23, "PBEsol": 11.38, "RPBE": 10.67, "optB86b-vdW": 11.18}, "agreement": "r²SCAN, PBEsol, RPBE and optB86b-vdW put it from 10.67 to 11.38 eV, a spread of 6% of r²SCAN's value.", "in r²SCAN": {"form": "The guest lies off the sites, 1.47 Å from the nearest.", "guest's nearest atoms' distances, Å": {"N": [1.92, 2.02, 2.15], "Nb": [2.33, 2.33, 2.47, 2.47]}, "guest's Bader charge, e": -0.58, "guest's Bader volume, Å³": 14.5, "guest's moment, μB": 0.0, "relaxation volume, Å³": 25.6, "atoms around the guest (x y z from it, Å)": "N 1.17 1.52 0.00; N -0.50 -1.96 0.00; N -1.96 0.88 0.00; Nb 1.31 -1.08 1.60; Nb 1.31 -1.08 -1.60; Nb -0.27 1.94 -1.51; Nb -0.27 1.94 1.51; Nb -1.89 -0.90 -1.47; Nb -1.89 -0.90 1.47; N 2.68 -1.76 0.00; N 1.21 0.89 -2.90; N 1.21 0.89 2.91; N -0.31 -1.73 -2.91; N -0.31 -1.73 2.91", "strain energy of the fixed cell, eV": 0.49}}}, "compared": {"Nb-rich": {"lowest of these sites": {"r²SCAN": "Nb site", "PBEsol": "Nb site", "RPBE": "Nb site", "optB86b-vdW": "Nb site"}, "each route's highest saddle over the guest on its lowest site, eV": {"as an interstitial": {"r²SCAN": 8.5, "PBEsol": 8.65, "RPBE": 8.1, "optB86b-vdW": 8.42}, "by Nb vacancies": {"r²SCAN": 5.55, "PBEsol": 5.79, "RPBE": 4.91, "optB86b-vdW": 5.73}, "by N vacancies": {"r²SCAN": 6.59, "PBEsol": 6.55, "RPBE": 6.14, "optB86b-vdW": 6.38}}, "lowest of these routes": {"r²SCAN": "by Nb vacancies", "PBEsol": "by Nb vacancies", "RPBE": "by Nb vacancies", "optB86b-vdW": "by Nb vacancies"}}, "N-rich": {"lowest of these sites": {"r²SCAN": "Nb site", "PBEsol": "Nb site", "RPBE": "Nb site", "optB86b-vdW": "Nb site"}, "each route's highest saddle over the guest on its lowest site, or in a pair with a vacancy where that lies lower, eV": {"as an interstitial": {"r²SCAN": 11.59, "PBEsol": 11.76, "RPBE": 10.32, "optB86b-vdW": 11.5}, "by Nb vacancies": {"r²SCAN": 3.32, "PBEsol": 3.57, "RPBE": 3.3, "optB86b-vdW": 3.47}, "by N vacancies": {"r²SCAN": 14.99, "PBEsol": 14.98, "RPBE": 12.17, "optB86b-vdW": 14.8}}, "such a pair's depth under the lowest site, with its vacancy paid for and with no clusters, eV": {"on Nb sites": {"r²SCAN": 0.43, "PBEsol": 0.44, "RPBE": 0.3, "optB86b-vdW": 0.4}}, "lowest of these routes": {"r²SCAN": "by Nb vacancies", "PBEsol": "by Nb vacancies", "RPBE": "by Nb vacancies", "optB86b-vdW": "by Nb vacancies"}}}, "run_times": ["r²SCAN relaxation of the perfect supercell, in our DFT code (128 atoms): 78 s on 16 vCPUs (AMD EPYC).", "r²SCAN single points at the full cutoff, on the fine mesh with a search for lower electronic states, and on the coarse mesh, in our DFT code, 6 runs (128 to 129 atoms): 37 to 46 s each on one H100.", "single points in PBEsol, RPBE, optB86b-vdW, in our DFT code, 4 runs (128 to 129 atoms): 11 to 20 s each on one H100.", "relaxations of a reference crystal or molecule in each functional, in our DFT code, 8 runs (1 to 2 atoms): 7 to 24 s each on 8 vCPUs (AMD EPYC).", "a search for single sites' forms with the learned potential PET-OMat-S 1.0, which only proposes structures, 2 runs (128 atoms): 58 to 75 s each on 4 vCPUs (AMD EPYC, Intel Xeon).", "r²SCAN relaxations of one site, in our DFT code, 2 runs (128 atoms): 198 to 365 s each on 8 vCPUs (AMD EPYC 9755).", "a search for forms and paths with the learned potential PET-OMat-S 1.0, which only proposes structures (129 atoms): 1,349 s on 8 vCPUs (Intel Xeon).", "a stretch of the search for the lowest path, which is many r²SCAN relaxations and elastic bands, in our DFT code (129 atoms): 653 s on one H100."]}